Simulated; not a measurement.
{"formula": "CsPb2Br5", "space_group": "I4/mcm", "property": "the elastic constants, and the bulk, shear and Young's moduli", "method": {"name": "small strains, starting from the crystal as relaxed in SCAN", "program": "VASP 6.6.1", "run_in": "SCAN", "as_run": ["VASP strained the relaxed crystal, in SCAN."], "by_quantity": ["bulk modulus: SCAN, Hill's mean"], "in_general": "The cell is strained slightly along each independent direction, its atoms are relaxed, and the elastic constants are read from the stresses, in the ground state's own method and magnetic order. The moduli are Hill's means for a dense polycrystal at 0 K. They say how a perfect crystal gives at first, and nothing of when it yields or breaks. Our DFT code, VASP or ABINIT gives the forces and stresses, and our own scripts fit the constants to them. Outside our DFT code they also relax the atoms, and they correct VASP's stress for its cutoff."}, "notes": ["VASP strained the relaxed crystal, in SCAN."], "structure": {"cell": {"a": 8.498, "c": 15.423}, "sites": [["Cs", "4a", 0, 0, 0.25], ["Pb", "8h", 0.1678, 0.6678, 0], ["Br", "4c", 0, 0, 0], ["Br", "16l", 0.1535, 0.6535, 0.3725]], "relaxed_in": "SCAN", "starting_structure": "a calculated one from the Materials Project"}, "values": {"bulk_modulus_in_GPa": 15, "shear_modulus_in_GPa": 9, "Young's_modulus_in_GPa": 23}, "notes_on_the_results": {"notes": ["Elastic constants in GPa (atoms relaxed under strains of about 1%, x along a and y in the plane of a and b): C₁₁ = 32.9, C₁₂ = 20.7, C₁₃ = 8.3, C₃₃ = 15.8, C₄₄ = 9.2, C₆₆ = 16.3.", "A polycrystal, by Hill's mean: bulk modulus 15.5 GPa, shear modulus 9.2 GPa, Young's modulus 23.0 GPa, Poisson's ratio 0.25."]}, "run_times": {"this_calculation": ["The learned potential PET-OMat, finite-difference Hessian to precondition DFT's relaxation, 5 runs (16 atoms): 9 to 12 s each on 4 vCPUs (AMD EPYC), summing to 55 s.", "VASP, SCAN relaxation in a fixed cell for the elastic constants, 5 runs (16 atoms, 32 k-points): from 3.0 min (2 steps) to 10 min (4 steps) on 16 vCPUs, summing to 32 min.", "Together these used 8.7 vCPU-hours."]}}